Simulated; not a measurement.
{"formula": "Sr3AsBrCl2", "space_group": "P4/mmm", "property": "band gap", "method": {"name": "HSE06, without phonons or spin–orbit coupling, but for the values that name the coupling", "program": "dft", "known_error": "In our tests on 150 semiconductors to which it gave 1 to 4 eV, HSE06 missed the measured gap by 0.3 eV on average, and was up to about 1 eV too narrow in ionic ones."}, "values": {"band_gap_eV": 2.25, "gap_type": "direct", "valence_top_at": "Γ", "conduction_bottom_at": "Γ", "least_direct_gap_eV": 2.25, "band_gap_with_spin_orbit_eV": 2.21}, "structure": {"cell": {"a": 6.149, "c": 6.033}, "sites": [["Sr", "1a", 0, 0, 0], ["Sr", "2e", 0, 0.5, 0.5], ["As", "1b", 0, 0, 0.5], ["Br", "1d", 0.5, 0.5, 0.5], ["Cl", "2f", 0, 0.5, 0]], "relaxed_in": "r²SCAN+rVV10", "starting_structure": "a calculated one from the Open Quantum Materials Database"}, "ground_state": {"method": "r²SCAN+rVV10", "program": "dft", "energy_above_hull_meV_per_atom": 22, "band_gap_eV": 1.78, "magnetic_order": "none"}, "notes_on_the_results": {"notes": ["The gap with spin–orbit coupling is HSE06's, less the 0.04 eV that the coupling takes from the gap in r²SCAN on this structure."]}, "run_times": {"this_property": ["HSE06 single point with band energies (7 atoms, 36 k-points, bands at 1 k-point): 12 s on 16 vCPUs (Intel Xeon).", "r²SCAN single point, 2 runs (7 atoms): 6 s (36 k-points) and 9 s (180 k-points) on 4 vCPUs (Intel Xeon).", "r²SCAN single point with band energies, 2 runs (7 atoms, 36 k-points): 5 s (bands at 3 k-points) and 12 s (bands at 54 k-points) on 4 vCPUs (Intel Xeon).", "r²SCAN+SOC single point with band energies (7 atoms, 36 k-points, with a search for the band edges over many further k-points): 10 s on 16 vCPUs (Intel Xeon).", "Together these used 8.0 vCPU-minutes.", "Of these, the runs added for a study of the band edges with spin–orbit coupling (methods run: r²SCAN, r²SCAN+SOC) used 4.8 vCPU-minutes.", "A calculation may also rest on runs that weren't added for it."]}}